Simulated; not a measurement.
{"formula": "Y3Ga5O12", "space_group": "Ia-3d", "property": "phonon spectrum", "method": {"name": "harmonic phonons by finite displacements in r²SCAN", "program": "The DFT code for the forces and phonopy 4.13 for the interpolation, with our own scripts for the force constants and sums", "known_error": "In our tests of r²SCAN on insulators without moments, the highest optical frequency at Γ, without any longitudinal shift, was typically 1.3% from the measured one (91 crystals) and the entropy at 298 K 1.2% (62), with nine in ten within about 6 and 4%, but one soft polar mode was 30% too low."}, "notes": ["The force constants are from frozen waves at 3 distinct wavevectors, on a superlattice that is at least 21 Å across.", "The LO–TO splitting is from Born charges and ε∞ found by perturbation theory with r²SCAN.", "The sums over the modes are given whether or not the crystal survives to each temperature, and leave out anharmonicity and thermal expansion.", "An instability between the calculated wavevectors could be missed, as could a weak one to a uniform strain.", "The Debye temperature is that of a Debye spectrum with the same mean frequency, and can lie far from the usual one, which rests on the sound waves.", "The dispersion's lines are in the reciprocal axes of the conventional cell, and run from Γ up to the wave that doubles the primitive cell. A point with * is interpolated, which is least sure for the lowest branches, and can make a real mode imaginary. At ζ = 0 the longitudinal modes have their shift for that direction. Only the lowest and the highest modes are listed, and … stands for the rest.", "The remaining notes are on the crystal's structure and ground state.", "The gap in r²SCAN is typically 20 to 30% too narrow, by our tests."], "structure": {"cell": {"a": 12.282}, "sites": [["Y", "24c", 0.125, 0, 0.25], ["Ga", "16a", 0, 0, 0], ["Ga", "24d", 0.375, 0, 0.25], ["O", "96h", 0.0276, 0.0552, 0.6499]], "relaxed_in": "r²SCAN", "starting_structure": "a measured one from the Crystallography Open Database"}, "values": {"has_imaginary_modes": false, "highest_frequency_cm-1": 750, "optical_frequencies_at_gamma_cm-1": [105, 105, 105, 111, 111, 111, 112, 112, 112, 127, 127, 127, 131, 131, 131, 132, 132, 132, 133, 133, 137, 139, 139, 139, 145, 145, 145, 147, 151, 151, 156, 156, 156, 157, 157, 157, 158, 158, 158, 171, 171, 171, 172, 172, 172, 177, 177, 177, 184, 184, 194, 194, 194, 200, 200, 200, 203, 203, 203, 216, 227, 227, 227, 234, 234, 234, 234, 234, 234, 238, 238, 238, 239, 239, 239, 241, 243, 243, 256, 256, 256, 258, 266, 266, 266, 272, 272, 272, 273, 273, 283, 283, 283, 283, 283, 290, 296, 296, 300, 300, 300, 307, 307, 307, 313, 319, 319, 319, 323, 324, 324, 324, 326, 326, 326, 333, 333, 335, 335, 335, 335, 335, 335, 346, 346, 346, 351, 351, 354, 354, 367, 367, 367, 370, 370, 370, 372, 372, 372, 382, 382, 382, 389, 390, 390, 390, 395, 395, 409, 409, 409, 409, 409, 409, 417, 417, 417, 425, 425, 444, 464, 464, 464, 470, 470, 475, 475, 475, 483, 483, 483, 484, 484, 489, 489, 489, 496, 496, 496, 508, 508, 508, 513, 513, 513, 513, 513, 527, 553, 574, 574, 574, 587, 587, 587, 595, 595, 595, 598, 598, 598, 609, 609, 609, 622, 622, 622, 637, 637, 640, 640, 657, 657, 657, 670, 670, 670, 684, 684, 687, 687, 687, 706, 706, 723, 723, 723, 724, 724, 724, 726, 737, 743, 747, 750, 750, 750], "frequencies_at_zone_boundary_cm-1": {"N": [70, 70, 73, 73, 106, 106, 108, 108, 115, 115, 118, 118, 119, 119, 127, 127, 127, 127, 129, 129, 132, 132, 138, 138, 140, 140, 143, 143, 147, 147, 148, 148, 153, 153, 157, 157, 157, 157, 162, 162, 167, 167, 168, 168, 169, 169, 177, 177, 177, 177, 182, 182, 184, 184, 190, 190, 194, 194, 204, 204, 206, 206, 207, 207, 220, 220, 222, 222, 226, 226, 229, 229, 238, 238, 241, 241, 246, 246, 249, 249, 252, 252, 254, 254, 262, 262, 274, 274, 276, 276, 280, 280, 281, 281, 293, 293, 293, 293, 297, 297, 298, 298, 301, 301, 303, 303, 314, 314, 317, 317, 323, 323, 327, 327, 328, 328, 334, 334, 335, 335, 336, 336, 339, 339, 341, 341, 342, 342, 347, 347, 355, 355, 358, 358, 361, 361, 362, 362, 371, 371, 372, 372, 374, 374, 378, 378, 384, 384, 389, 389, 397, 397, 410, 410, 411, 411, 428, 428, 430, 430, 449, 449, 457, 457, 464, 464, 467, 467, 471, 471, 483, 483, 490, 490, 492, 492, 496, 496, 496, 496, 501, 501, 502, 502, 508, 508, 513, 513, 520, 520, 530, 530, 577, 577, 582, 582, 589, 589, 593, 593, 598, 598, 599, 599, 612, 612, 612, 612, 628, 628, 630, 630, 639, 639, 659, 659, 676, 676, 691, 691, 693, 693, 696, 696, 699, 699, 708, 708, 721, 721, 722, 722, 730, 730, 743, 743, 743, 743, 750, 750], "H": [92, 92, 92, 92, 92, 92, 94, 94, 94, 94, 101, 101, 131, 131, 131, 131, 134, 134, 134, 134, 134, 134, 144, 144, 144, 144, 150, 150, 150, 150, 150, 150, 158, 158, 163, 163, 163, 163, 163, 163, 170, 170, 170, 170, 170, 170, 174, 174, 174, 174, 182, 182, 182, 182, 182, 182, 182, 182, 194, 194, 194, 194, 194, 194, 213, 213, 237, 237, 238, 238, 238, 238, 238, 238, 243, 243, 243, 243, 243, 243, 255, 255, 255, 255, 266, 266, 266, 266, 266, 266, 288, 288, 288, 288, 288, 288, 295, 295, 302, 302, 302, 302, 302, 302, 315, 315, 315, 315, 315, 315, 323, 323, 323, 323, 336, 336, 336, 336, 336, 336, 337, 337, 337, 337, 346, 346, 346, 346, 346, 346, 357, 357, 358, 358, 358, 358, 358, 358, 365, 365, 365, 365, 365, 365, 376, 376, 389, 389, 389, 389, 394, 394, 394, 394, 394, 394, 450, 450, 450, 450, 450, 450, 462, 462, 462, 462, 462, 462, 481, 481, 481, 481, 484, 484, 484, 484, 484, 484, 501, 501, 501, 501, 501, 501, 511, 511, 522, 522, 522, 522, 522, 522, 574, 574, 574, 574, 590, 590, 590, 590, 611, 611, 611, 611, 611, 611, 614, 614, 614, 614, 614, 614, 663, 663, 663, 663, 663, 663, 677, 677, 703, 703, 703, 703, 703, 703, 718, 718, 718, 718, 718, 718, 724, 724, 744, 744, 744, 744, 744, 744]}, "dispersion_cm-1": {"(ζ, 0, 0)": {"ζ = 0": [0, 0, 0, 105, 105, 105, 111, 111, 112, 112, 112, 112, 127, 127, 127, 131, 131, 131, 132, 132, 132, 133, 133, 137, 139, 139, 139, 145, 145, 147, 148, 151, 151, "…", 726, 737, 743, 747, 750, 750, 750], "ζ = 1/2*": [52, 52, 92, 98, 99, 102, 102, 103, 103, 106, 112, 117, 117, 123, 124, 124, 128, 129, 129, 133, 138, 138, "…", 740, 743, 747, 747, 747, 749], "ζ = 1": [92, 92, 92, 92, 92, 92, 94, 94, 94, 94, 101, 101, 131, 131, 131, 131, 134, 134, 134, 134, 134, 134, 144, 144, 144, 144, 150, 150, 150, 150, 150, 150, 158, 158, 163, 163, 163, 163, 163, 163, 170, 170, 170, 170, 170, 170, 174, 174, 174, 174, 182, 182, 182, 182, 182, 182, 182, 182, 194, 194, 194, 194, 194, 194, 213, 213, "…", 677, 677, 703, 703, 703, 703, 703, 703, 718, 718, 718, 718, 718, 718, 724, 724, 744, 744, 744, 744, 744, 744]}, "(ζ, ζ, 0)": {"ζ = 0": [0, 0, 0, 105, 105, 105, 111, 111, 112, 112, 112, 112, 127, 127, 127, 131, 131, 131, 132, 132, 132, 133, 133, 137, 139, 139, 139, 145, 145, 147, 148, 151, 151, "…", 726, 737, 743, 747, 750, 750, 750], "ζ = 1/4*": [36, 38, 68, 98, 99, 106, 106, 110, 111, 114, 114, 115, 116, 122, 126, "…", 743, 747, 748, 750, 750], "ζ = 1/2": [70, 70, 73, 73, 106, 106, 108, 108, 115, 115, 118, 118, 119, 119, 127, 127, 127, 127, 129, 129, 132, 132, 138, 138, 140, 140, 143, 143, 147, 147, "…", 721, 721, 722, 722, 730, 730, 743, 743, 743, 743, 750, 750]}, "(ζ, ζ, ζ)": {"ζ = 0": [0, 0, 0, 105, 105, 105, 111, 111, 112, 112, 112, 112, 127, 127, 127, 131, 131, 131, 132, 132, 132, 133, 133, 137, 139, 139, 139, 145, 145, 147, 148, 151, 151, "…", 726, 737, 743, 747, 750, 750, 750], "ζ = 1/2*": [82, 82, 82, 82, 90, 90, 90, 90, 121, 121, 121, 121, 124, 124, 124, 124, 130, 130, 130, 130, 138, 138, 138, 138, 145, 145, 145, 145, 151, 151, 151, 151, 153, 153, 153, 153, 157, 157, 157, 157, 165, 165, 165, 165, 173, 173, 173, 173, 181, 181, 181, 181, 184, 184, 184, 184, 189, 189, 189, 189, "…", 694, 694, 694, 694, 702, 702, 702, 702, 718, 718, 718, 718, 737, 737, 737, 737, 748, 748, 748, 748], "ζ = 1": [92, 92, 92, 92, 92, 92, 94, 94, 94, 94, 101, 101, 131, 131, 131, 131, 134, 134, 134, 134, 134, 134, 144, 144, 144, 144, 150, 150, 150, 150, 150, 150, 158, 158, 163, 163, 163, 163, 163, 163, 170, 170, 170, 170, 170, 170, 174, 174, 174, 174, 182, 182, 182, 182, 182, 182, 182, 182, 194, 194, 194, 194, 194, 194, 213, 213, "…", 677, 677, 703, 703, 703, 703, 703, 703, 718, 718, 718, 718, 718, 718, 724, 724, 744, 744, 744, 744, 744, 744]}}, "density_of_states": {"bin_width_cm-1": 40, "percent_of_modes": [0, 1, 4, 11, 9, 6, 7, 8, 10, 7, 3, 4, 8, 1, 4, 4, 2, 5, 4]}, "mean_frequency_cm-1": 365, "mean_frequency_by_element_cm-1": {"Y": 186, "Ga": 249, "O": 458}, "debye_temperature_of_the_mean_frequency_K": 701, "widest_gap_cm-1": 21, "branch_groups": [{"branches": 192, "range_cm-1": [0, 553], "kinetic_energy_percent": {"O": 52, "Ga": 29, "Y": 19}}, {"branches": 48, "range_cm-1": [574, 750], "kinetic_energy_percent": {"O": 91}}], "zero_point_energy_meV_per_atom": 67.9, "vibrational_free_energy_meV_per_atom": {"50 K": 68, "100 K": 67, "200 K": 59, "298 K": 44, "600 K": -38, "1000 K": -202}, "vibrational_entropy_J_per_K_mol_atoms": {"50 K": 0.7, "100 K": 3.7, "200 K": 11.3, "298 K": 18.1, "600 K": 33.0, "1000 K": 45.1}, "isochoric_heat_capacity_J_per_K_mol_atoms": {"50 K": 2.1, "100 K": 7.1, "200 K": 14.9, "298 K": 19.0, "600 K": 23.1, "1000 K": 24.2}, "isochoric_specific_heat_at_298_K_J_per_g_K": 0.47, "mean_on_site_force_constant_N_per_m": {"Y": 217, "Ga": 335, "O": 223}, "rms_displacement_along_one_axis_at_298_K_Å": {"Y": 0.063, "Ga": 0.061, "O": 0.071}, "rms_displacement_along_one_axis_at_0_K_Å": {"Y": 0.035, "Ga": 0.035, "O": 0.052}}, "measured": ["Measured: Debye temperature 585 K (garnet, from elastic constants).", "Measured: Debye temperature 584 K (garnet, single crystal, from elastic constants, from measured elastic constants, Brillouin scattering)."], "ground_state": {"method": "r²SCAN", "program": "dft", "energy_above_hull_meV_per_atom": 0, "magnetic_order": "none"}, "notes_on_the_results": {"notes": ["The optical frequencies at Γ are without the shift of the longitudinal modes, which takes none above the highest.", "The zone's boundary is listed only where a wave doubles the cell. The softest mode there has 46% of its kinetic energy on Ga, 32% on Y and 21% on O, and moves the atoms mostly across the wavevector."]}, "run_times": {"this_property": ["r²SCAN single point (80 atoms, 16 k-points): 59 s on 4 vCPUs (AMD EPYC).", "r²SCAN single point, 49 runs: from 25 s to 3.1 min (both of those: 80 atoms, 16 k-points) on 16 vCPUs, summing to 62 min.", "r²SCAN DFPT permittivity and Born charges with their ground state (80 atoms, 3×3×3 k-mesh, further k-points of its own for the field's response): 5 s on one H100 GPU.", "phonopy, phonon spectrum and thermal properties from given force constants (80 atoms): 11 s on 4 vCPUs (AMD EPYC).", "phonopy, phonon density of states from given force constants (80 atoms): 4 s on 4 vCPUs (AMD EPYC).", "phonopy, phonon dispersion from given force constants (80 atoms): 5 s on 4 vCPUs (AMD EPYC).", "Together these used 17 vCPU-hours and 5 s of an H100."]}}